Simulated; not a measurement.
{"series": "exchange with a surface group, as the site's atoms change (reaction: Si₃H₈(g) + H* → SiH₃* + Si₂H₆(g); crystal: Ge; face: (001)-2×1; cover of the other sites: H)", "what_changes": "the site's atoms", "about": "These values are gathered from the members' own records, and the series may have further members that aren't given here. A pair of members is compared in the methods that have both. The methods disagree on it if two put it in opposite orders, each by more than any stated margin, and it's otherwise too close to tell if one is within that margin. Signs are counted likewise. A percentage is null where the mean size is within the margin. Agreement between methods doesn't show that they're right.", "quantities": [{"quantity": "the barrier from the lowest earlier minimum on the surface to the saddle, in eV", "methods_and_checks": ["Plane-wave PAW DFT on slabs in the DFT code, with no zero-point terms. A learned potential proposed the structures, r²SCAN+rVV10 converged them, and any other method is a single point on those. This sort of step hasn't been checked against measurements. Where 17 of our saddles' energies from the gas were set against experiments, mostly for small molecules on silicon and metals, r²SCAN+rVV10 was off by 0.38 eV on average (70% of their mean size), and too low in 16. On the same structures the error was 0.30 eV (55%) in rev-vdW-DF2, 0.28 eV (51%) in RPBE. RPBE has no dispersion term, so can put a state that dispersion binds, as it does a large adsorbed molecule, far too high. The methods' agreement is therefore also counted without it. A value “on a cluster” is a hybrid's on the slab, corrected to the named method on a cluster that is cut from it, and so isn't independent of that hybrid's."], "members": [{"member": "at a surface Ge atom", "note": "Its own record lists a doubt.", "r²SCAN+rVV10": 1.89, "CCSD(T) on a cluster": 2.04, "HSE06-D3(BJ)": 1.92, "rev-vdW-DF2": 1.73, "RPBE": 1.58, "ωB97M-V": 1.96}, {"member": "at a surface Sn atom next to Ge", "r²SCAN+rVV10": 1.83, "CCSD(T) on a cluster": 2.03, "HSE06-D3(BJ)": 1.86, "rev-vdW-DF2": 1.6, "RPBE": 1.82, "ωB97M-V": 2.12}], "agreement": {"margin": 0.03, "all methods but CCSD(T) on a cluster and RPBE": {"on_each_member's_sign": {"agree": 2, "disagree": 0}, "on_each_pair's_order": {"agree": 0, "disagree": 1}}, "all methods": {"on_each_member's_sign": {"agree": 2, "disagree": 0}, "on_each_pair's_order": {"agree": 0, "disagree": 1}}, "HSE06-D3(BJ) against r²SCAN+rVV10": {"on_each_member's_sign": {"agree": 2, "disagree": 0}, "on_each_pair's_order": {"agree": 1, "disagree": 0}, "mean_difference": 0.03, "mean_absolute_difference_as_percent_of_the_mean_size": 1.6, "mean_absolute_difference_in_changes_between_members_as_percent_of_their_mean_size": 0.0}, "rev-vdW-DF2 against r²SCAN+rVV10": {"on_each_member's_sign": {"agree": 2, "disagree": 0}, "on_each_pair's_order": {"agree": 1, "disagree": 0}, "mean_difference": -0.195, "mean_absolute_difference_as_percent_of_the_mean_size": 10.5, "mean_absolute_difference_in_changes_between_members_as_percent_of_their_mean_size": 116.7}, "ωB97M-V against r²SCAN+rVV10": {"on_each_member's_sign": {"agree": 2, "disagree": 0}, "on_each_pair's_order": {"agree": 0, "disagree": 1}, "mean_difference": 0.18, "mean_absolute_difference_as_percent_of_the_mean_size": 9.7, "mean_absolute_difference_in_changes_between_members_as_percent_of_their_mean_size": 366.7}, "CCSD(T) on a cluster against r²SCAN+rVV10": {"on_each_member's_sign": {"agree": 2, "disagree": 0}, "on_each_pair's_order": {"agree": 0, "disagree": 0, "too_close_to_tell": 1}, "mean_difference": 0.175, "mean_absolute_difference_as_percent_of_the_mean_size": 9.4, "mean_absolute_difference_in_changes_between_members_as_percent_of_their_mean_size": 83.3}, "RPBE against r²SCAN+rVV10": {"on_each_member's_sign": {"agree": 2, "disagree": 0}, "on_each_pair's_order": {"agree": 0, "disagree": 1}, "mean_difference": -0.16, "mean_absolute_difference_as_percent_of_the_mean_size": 8.6, "mean_absolute_difference_in_changes_between_members_as_percent_of_their_mean_size": 500.0}}}, {"quantity": "the largest rise on the whole way from the reactants to the products, any desorption included, in eV", "methods_and_checks": ["Plane-wave PAW DFT on slabs in the DFT code, with no zero-point terms. A learned potential proposed the structures, r²SCAN+rVV10 converged them, and any other method is a single point on those. This sort of step hasn't been checked against measurements. Where 17 of our saddles' energies from the gas were set against experiments, mostly for small molecules on silicon and metals, r²SCAN+rVV10 was off by 0.38 eV on average (70% of their mean size), and too low in 16. On the same structures the error was 0.30 eV (55%) in rev-vdW-DF2, 0.28 eV (51%) in RPBE. RPBE has no dispersion term, so can put a state that dispersion binds, as it does a large adsorbed molecule, far too high. The methods' agreement is therefore also counted without it. A value “on a cluster” is a hybrid's on the slab, corrected to the named method on a cluster that is cut from it, and so isn't independent of that hybrid's."], "members": [{"member": "at a surface Ge atom", "note": "Its own record lists a doubt.", "r²SCAN+rVV10": 1.89, "CCSD(T) on a cluster": 2.04, "HSE06-D3(BJ)": 1.92, "rev-vdW-DF2": 1.73, "RPBE": 1.99, "ωB97M-V": 1.96}, {"member": "at a surface Sn atom next to Ge", "r²SCAN+rVV10": 1.83, "CCSD(T) on a cluster": 2.03, "HSE06-D3(BJ)": 1.86, "rev-vdW-DF2": 1.6, "RPBE": 2.25, "ωB97M-V": 2.12}], "agreement": {"margin": 0.03, "all methods but CCSD(T) on a cluster and RPBE": {"on_each_member's_sign": {"agree": 2, "disagree": 0}, "on_each_pair's_order": {"agree": 0, "disagree": 1}}, "all methods": {"on_each_member's_sign": {"agree": 2, "disagree": 0}, "on_each_pair's_order": {"agree": 0, "disagree": 1}}, "HSE06-D3(BJ) against r²SCAN+rVV10": {"on_each_member's_sign": {"agree": 2, "disagree": 0}, "on_each_pair's_order": {"agree": 1, "disagree": 0}, "mean_difference": 0.03, "mean_absolute_difference_as_percent_of_the_mean_size": 1.6, "mean_absolute_difference_in_changes_between_members_as_percent_of_their_mean_size": 0.0}, "rev-vdW-DF2 against r²SCAN+rVV10": {"on_each_member's_sign": {"agree": 2, "disagree": 0}, "on_each_pair's_order": {"agree": 1, "disagree": 0}, "mean_difference": -0.195, "mean_absolute_difference_as_percent_of_the_mean_size": 10.5, "mean_absolute_difference_in_changes_between_members_as_percent_of_their_mean_size": 116.7}, "ωB97M-V against r²SCAN+rVV10": {"on_each_member's_sign": {"agree": 2, "disagree": 0}, "on_each_pair's_order": {"agree": 0, "disagree": 1}, "mean_difference": 0.18, "mean_absolute_difference_as_percent_of_the_mean_size": 9.7, "mean_absolute_difference_in_changes_between_members_as_percent_of_their_mean_size": 366.7}, "CCSD(T) on a cluster against r²SCAN+rVV10": {"on_each_member's_sign": {"agree": 2, "disagree": 0}, "on_each_pair's_order": {"agree": 0, "disagree": 0, "too_close_to_tell": 1}, "mean_difference": 0.175, "mean_absolute_difference_as_percent_of_the_mean_size": 9.4, "mean_absolute_difference_in_changes_between_members_as_percent_of_their_mean_size": 83.3}, "RPBE against r²SCAN+rVV10": {"on_each_member's_sign": {"agree": 2, "disagree": 0}, "on_each_pair's_order": {"agree": 0, "disagree": 1}, "mean_difference": 0.26, "mean_absolute_difference_as_percent_of_the_mean_size": 14.0, "mean_absolute_difference_in_changes_between_members_as_percent_of_their_mean_size": 533.3}}}, {"quantity": "the saddle's energy from the gas, in eV", "methods_and_checks": ["Plane-wave PAW DFT on slabs in the DFT code, with no zero-point terms. A learned potential proposed the structures, r²SCAN+rVV10 converged them, and any other method is a single point on those. This sort of step hasn't been checked against measurements. Where 17 of our saddles' energies from the gas were set against experiments, mostly for small molecules on silicon and metals, r²SCAN+rVV10 was off by 0.38 eV on average (70% of their mean size), and too low in 16. On the same structures the error was 0.30 eV (55%) in rev-vdW-DF2, 0.28 eV (51%) in RPBE. RPBE has no dispersion term, so can put a state that dispersion binds, as it does a large adsorbed molecule, far too high. The methods' agreement is therefore also counted without it. A value “on a cluster” is a hybrid's on the slab, corrected to the named method on a cluster that is cut from it, and so isn't independent of that hybrid's."], "members": [{"member": "at a surface Ge atom", "note": "Its own record lists a doubt.", "r²SCAN+rVV10": 1.43, "CCSD(T) on a cluster": 1.44, "HSE06-D3(BJ)": 1.23, "rev-vdW-DF2": 1.3, "RPBE": 1.99, "ωB97M-V": 1.34}, {"member": "at a surface Sn atom next to Ge", "r²SCAN+rVV10": 1.39, "CCSD(T) on a cluster": 1.44, "HSE06-D3(BJ)": 1.19, "rev-vdW-DF2": 1.2, "RPBE": 2.25, "ωB97M-V": 1.52}], "agreement": {"margin": 0.03, "all methods but CCSD(T) on a cluster and RPBE": {"on_each_member's_sign": {"agree": 2, "disagree": 0}, "on_each_pair's_order": {"agree": 0, "disagree": 1}}, "all methods": {"on_each_member's_sign": {"agree": 2, "disagree": 0}, "on_each_pair's_order": {"agree": 0, "disagree": 1}}, "HSE06-D3(BJ) against r²SCAN+rVV10": {"on_each_member's_sign": {"agree": 2, "disagree": 0}, "on_each_pair's_order": {"agree": 1, "disagree": 0}, "mean_difference": -0.2, "mean_absolute_difference_as_percent_of_the_mean_size": 14.2, "mean_absolute_difference_in_changes_between_members_as_percent_of_their_mean_size": 0.0}, "rev-vdW-DF2 against r²SCAN+rVV10": {"on_each_member's_sign": {"agree": 2, "disagree": 0}, "on_each_pair's_order": {"agree": 1, "disagree": 0}, "mean_difference": -0.16, "mean_absolute_difference_as_percent_of_the_mean_size": 11.3, "mean_absolute_difference_in_changes_between_members_as_percent_of_their_mean_size": 150.0}, "ωB97M-V against r²SCAN+rVV10": {"on_each_member's_sign": {"agree": 2, "disagree": 0}, "on_each_pair's_order": {"agree": 0, "disagree": 1}, "mean_difference": 0.02, "mean_absolute_difference_as_percent_of_the_mean_size": 7.8, "mean_absolute_difference_in_changes_between_members_as_percent_of_their_mean_size": 550.0}, "CCSD(T) on a cluster against r²SCAN+rVV10": {"on_each_member's_sign": {"agree": 2, "disagree": 0}, "on_each_pair's_order": {"agree": 0, "disagree": 0, "too_close_to_tell": 1}, "mean_difference": 0.03, "mean_absolute_difference_as_percent_of_the_mean_size": 2.1, "mean_absolute_difference_in_changes_between_members_as_percent_of_their_mean_size": 100.0}, "RPBE against r²SCAN+rVV10": {"on_each_member's_sign": {"agree": 2, "disagree": 0}, "on_each_pair's_order": {"agree": 0, "disagree": 1}, "mean_difference": 0.71, "mean_absolute_difference_as_percent_of_the_mean_size": 50.4, "mean_absolute_difference_in_changes_between_members_as_percent_of_their_mean_size": 750.0}}}, {"quantity": "the adsorption energy, in eV", "methods_and_checks": ["Plane-wave PAW DFT on slabs in the DFT code, with no zero-point terms. A learned potential proposed the structures, r²SCAN+rVV10 converged them, and any other method is a single point on those. This sort of step hasn't been checked against measurements. Where 17 of our saddles' energies from the gas were set against experiments, mostly for small molecules on silicon and metals, r²SCAN+rVV10 was off by 0.38 eV on average (70% of their mean size), and too low in 16. On the same structures the error was 0.30 eV (55%) in rev-vdW-DF2, 0.28 eV (51%) in RPBE. RPBE has no dispersion term, so can put a state that dispersion binds, as it does a large adsorbed molecule, far too high. The methods' agreement is therefore also counted without it. A value “on a cluster” is a hybrid's on the slab, corrected to the named method on a cluster that is cut from it, and so isn't independent of that hybrid's."], "members": [{"member": "at a surface Ge atom", "note": "Its own record lists a doubt.", "r²SCAN+rVV10": -0.45, "CCSD(T) on a cluster": -0.6, "HSE06-D3(BJ)": -0.69, "rev-vdW-DF2": -0.43, "RPBE": 0.42, "ωB97M-V": -0.61}, {"member": "at a surface Sn atom next to Ge", "r²SCAN+rVV10": -0.43, "CCSD(T) on a cluster": -0.59, "HSE06-D3(BJ)": -0.67, "rev-vdW-DF2": -0.4, "RPBE": 0.43, "ωB97M-V": -0.59}], "agreement": {"margin": 0.03, "all methods but CCSD(T) on a cluster and RPBE": {"on_each_member's_sign": {"agree": 2, "disagree": 0}, "on_each_pair's_order": {"agree": 0, "disagree": 0, "too_close_to_tell": 1}}, "all methods": {"on_each_member's_sign": {"agree": 0, "disagree": 2}, "on_each_pair's_order": {"agree": 0, "disagree": 0, "too_close_to_tell": 1}}, "HSE06-D3(BJ) against r²SCAN+rVV10": {"on_each_member's_sign": {"agree": 2, "disagree": 0}, "on_each_pair's_order": {"agree": 0, "disagree": 0, "too_close_to_tell": 1}, "mean_difference": -0.24, "mean_absolute_difference_as_percent_of_the_mean_size": 54.5, "mean_absolute_difference_in_changes_between_members_as_percent_of_their_mean_size": null}, "rev-vdW-DF2 against r²SCAN+rVV10": {"on_each_member's_sign": {"agree": 2, "disagree": 0}, "on_each_pair's_order": {"agree": 0, "disagree": 0, "too_close_to_tell": 1}, "mean_difference": 0.025, "mean_absolute_difference_as_percent_of_the_mean_size": 5.7, "mean_absolute_difference_in_changes_between_members_as_percent_of_their_mean_size": null}, "ωB97M-V against r²SCAN+rVV10": {"on_each_member's_sign": {"agree": 2, "disagree": 0}, "on_each_pair's_order": {"agree": 0, "disagree": 0, "too_close_to_tell": 1}, "mean_difference": -0.16, "mean_absolute_difference_as_percent_of_the_mean_size": 36.4, "mean_absolute_difference_in_changes_between_members_as_percent_of_their_mean_size": null}, "CCSD(T) on a cluster against r²SCAN+rVV10": {"on_each_member's_sign": {"agree": 2, "disagree": 0}, "on_each_pair's_order": {"agree": 0, "disagree": 0, "too_close_to_tell": 1}, "mean_difference": -0.155, "mean_absolute_difference_as_percent_of_the_mean_size": 35.2, "mean_absolute_difference_in_changes_between_members_as_percent_of_their_mean_size": null}, "RPBE against r²SCAN+rVV10": {"on_each_member's_sign": {"agree": 0, "disagree": 2}, "on_each_pair's_order": {"agree": 0, "disagree": 0, "too_close_to_tell": 1}, "mean_difference": 0.865, "mean_absolute_difference_as_percent_of_the_mean_size": 196.6, "mean_absolute_difference_in_changes_between_members_as_percent_of_their_mean_size": null}}}, {"quantity": "the reaction energy, in eV", "methods_and_checks": ["Plane-wave PAW DFT on slabs in the DFT code, with no zero-point terms. A learned potential proposed the structures, r²SCAN+rVV10 converged them, and any other method is a single point on those. This sort of step hasn't been checked against measurements. Where 17 of our saddles' energies from the gas were set against experiments, mostly for small molecules on silicon and metals, r²SCAN+rVV10 was off by 0.38 eV on average (70% of their mean size), and too low in 16. On the same structures the error was 0.30 eV (55%) in rev-vdW-DF2, 0.28 eV (51%) in RPBE. RPBE has no dispersion term, so can put a state that dispersion binds, as it does a large adsorbed molecule, far too high. The methods' agreement is therefore also counted without it. A value “on a cluster” is a hybrid's on the slab, corrected to the named method on a cluster that is cut from it, and so isn't independent of that hybrid's."], "members": [{"member": "at a surface Ge atom", "note": "Its own record lists a doubt.", "r²SCAN+rVV10": -0.36, "CCSD(T) on a cluster": -0.42, "HSE06-D3(BJ)": -0.44, "rev-vdW-DF2": -0.38, "RPBE": -0.2, "ωB97M-V": -0.41}, {"member": "at a surface Sn atom next to Ge", "r²SCAN+rVV10": -0.41, "CCSD(T) on a cluster": -0.46, "HSE06-D3(BJ)": -0.48, "rev-vdW-DF2": -0.43, "RPBE": -0.31, "ωB97M-V": -0.45}], "agreement": {"margin": 0.03, "all methods but CCSD(T) on a cluster and RPBE": {"on_each_member's_sign": {"agree": 2, "disagree": 0}, "on_each_pair's_order": {"agree": 1, "disagree": 0}}, "all methods": {"on_each_member's_sign": {"agree": 2, "disagree": 0}, "on_each_pair's_order": {"agree": 1, "disagree": 0}}, "HSE06-D3(BJ) against r²SCAN+rVV10": {"on_each_member's_sign": {"agree": 2, "disagree": 0}, "on_each_pair's_order": {"agree": 1, "disagree": 0}, "mean_difference": -0.075, "mean_absolute_difference_as_percent_of_the_mean_size": 19.5, "mean_absolute_difference_in_changes_between_members_as_percent_of_their_mean_size": 20.0}, "rev-vdW-DF2 against r²SCAN+rVV10": {"on_each_member's_sign": {"agree": 2, "disagree": 0}, "on_each_pair's_order": {"agree": 1, "disagree": 0}, "mean_difference": -0.02, "mean_absolute_difference_as_percent_of_the_mean_size": 5.2, "mean_absolute_difference_in_changes_between_members_as_percent_of_their_mean_size": 0.0}, "ωB97M-V against r²SCAN+rVV10": {"on_each_member's_sign": {"agree": 2, "disagree": 0}, "on_each_pair's_order": {"agree": 1, "disagree": 0}, "mean_difference": -0.045, "mean_absolute_difference_as_percent_of_the_mean_size": 11.7, "mean_absolute_difference_in_changes_between_members_as_percent_of_their_mean_size": 20.0}, "CCSD(T) on a cluster against r²SCAN+rVV10": {"on_each_member's_sign": {"agree": 2, "disagree": 0}, "on_each_pair's_order": {"agree": 1, "disagree": 0}, "mean_difference": -0.055, "mean_absolute_difference_as_percent_of_the_mean_size": 14.3, "mean_absolute_difference_in_changes_between_members_as_percent_of_their_mean_size": 20.0}, "RPBE against r²SCAN+rVV10": {"on_each_member's_sign": {"agree": 2, "disagree": 0}, "on_each_pair's_order": {"agree": 1, "disagree": 0}, "mean_difference": 0.13, "mean_absolute_difference_as_percent_of_the_mean_size": 33.8, "mean_absolute_difference_in_changes_between_members_as_percent_of_their_mean_size": 120.0}}}]}